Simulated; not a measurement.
{"property": "binding energies and charge levels of a defect pair", "host": "θ-Al₂O₃", "formula": "Al2O3", "space_group": "C2/m", "defect": "N on a site of O next to Si on a site of Al", "symbol": "N_O–Si_Al", "method": "The defects' values and the gaps are calculated by DFT, and not measured. The main ones are the hybrid HSE06's, with PBE0's and r²SCAN's beside them where those were obtained. The program is the DFT code, a plane-wave PAW code, at 420 eV, with one mean-value k-point in each supercell. In every functional the cell is held at r²SCAN's lattice, and the host's sites and the distances between them are r²SCAN's. At each charge r²SCAN relaxed many starts in the small cell (sites, bonds made or broken, spins and random moves), and the best of those in the main cell. HSE06 then relaxed the best few at the charges that might be stable, with further starts where a carrier might settle on one atom. PBE0, whose gap is wider, relaxed HSE06's lowest states again. Charged cells have Kumagai and Oba's correction (Phys. Rev. B 89, 195205), by our own code, with the static permittivity. Band edges are the perfect crystal's in the same functional, a hybrid's from a coarse mesh plus r²SCAN's change to a fine one, and they aren't shifted to the measured gap. As a check of the size, r²SCAN's lowest structures were relaxed again in the large cell. There is no spin–orbit coupling, dispersion term or vibrational energy. Each run's spin is collinear and fixed. Open shells with no net spin were tried only on dangling bonds in a covalent crystal, or where some moments had turned over by themselves. Holes on separate anions were mostly tried only with parallel spins, so their net spin is undecided.", "known_error": "Against 60 measured levels of pairs, most of them in Si and none a deep one in an oxide, this method's HSE06 missed by 0.09 eV on average and by at most 0.42, so close levels or spins may be in the wrong order, and 14 of the 60 came out metastable or at or beyond a band's edge. Against 18 measured binding energies HSE06 missed by 0.21 eV on average and by at most 0.74, nearly always binding too strongly. Other functionals' values weren't checked against measurements. Levels in wide-gap oxides and nitrides are probably less sure, since they move with the share of exact exchange. The large cell moved about 95% of r²SCAN's levels and bindings by 0.09 eV or less, though it tends to move a layered host's further. Searching 61 defects again, with three times the random moves, found a lower state in HSE06 for 5 of them, by 0.2 to 0.5 eV, and at 7 of 183 stable charges.", "definitions": "The two parts are nearest neighbours of their kinds of site, and an interstitial lies beside its partner or on an atom beside it. A binding energy is the separate parts' energy less the pair's, so it's positive where they attract. At a fixed charge the parts share it in the cheapest way that their counted states allow, which may leave a hole (h⁺) or an electron (e⁻) to the crystal. At a given Fermi level each has its own stable charge, and electrons come and go at that level. A neutral defect is the lowest of its neutral state and its charged ones with their carriers given to the crystal, at the band's edge or self-trapped. Each charge has the lowest sites, shape and spin that were found for it, so a level may join states on unlike sites. Levels are thermodynamic. Stable charges, structures and unlabelled values are HSE06's. A level at or just beyond an edge is of a localised state, and may lie inside the real gap, above all where HSE06's is too narrow. Another functional's values are for the same charges, from its own valence band, and may lie outside its own gap. They're left out where no such state was obtained in it, or its lowest isn't counted. A state isn't counted if a carrier has over 30% of its weight spread on the far half of the atoms, so shallow, hydrogen-like levels are missing, and such a donor or acceptor shows as charged across the gap. Nor is one in which the host breaks down at an extreme charge, by joining its anions with more holes than the parts bring or by further atoms leaving their sites, though most that have a milder charge's shape do count, as do most pairs with v_O at +2. Such states weren't searched in full. A state's energy is its cell's less the perfect cell's, with its electrons exchanged at the valence band's top and no reservoir for its atoms. Its nearest atoms are in Å from its middle. An atom's moment is the spin in its share of the cell, which can be a neighbour's dangling bond's. A small v is a vacancy.", "notes_with_values_in_HSE06_unless_they_name_another_method": ["Some of these results are doubtful; see the notes after them."], "band_gap_eV": {"HSE06": 6.57, "PBE0": 7.32, "r2SCAN": 5.55}, "binding_energies": {"at_fixed_charge": [{"reaction": "N_O(+1) + Si_Al(+1) → N_O–Si_Al(+2)", "binding_eV": {"HSE06": -0.52, "PBE0": -0.51, "r2SCAN": -0.51, "r2SCAN_in_the_large_cell": -0.51}}, {"reaction": "N_O(0) + Si_Al(+1) → N_O–Si_Al(+1)", "binding_eV": {"HSE06": 0.3, "PBE0": 0.3, "r2SCAN": 0.34, "r2SCAN_in_the_large_cell": 0.34}}, {"reaction": "N_O(-1) + Si_Al(+1) → N_O–Si_Al(0)", "binding_eV": {"HSE06": 1.31, "PBE0": 1.31, "r2SCAN": 1.33, "r2SCAN_in_the_large_cell": 1.33}}], "by_fermi_level_in_HSE06": [{"fermi_level": "the valence band's top", "reaction": "N_O(+3) + Si_Al(+1) + 2 e⁻ → N_O–Si_Al(+2)", "doubt": "Undecided, since in HSE06 it would move by -0.6 eV with the rearranged states that aren't counted.", "binding_eV": {"HSE06": -1.49}}, {"fermi_level": "mid-gap", "reaction": "N_O(-1) + Si_Al(+1) → N_O–Si_Al(0)", "binding_eV": {"HSE06": 1.31}}, {"fermi_level": "the conduction band's bottom", "reaction": "N_O(-1) + Si_Al(-1) → N_O–Si_Al(0) + 2 e⁻", "binding_eV": {"HSE06": 0.54}}], "between_neutral_defects_in_HSE06": {"binding_eV": {"HSE06": 4.9}, "with_their_carriers_in_the_crystal": []}, "further_apart_in_r2SCAN": {"charge": 0, "about": "Some pairings beyond nearest neighbours, on the nearest pair's kinds of site, each relaxed once at its spin, with no search. A negative energy means that it's bound more strongly.", "pairings": [{"sites_apart_Å": 3.28, "energy_above_the_nearest_pair_eV": {"r2SCAN": 0.81}}, {"sites_apart_Å": 3.42, "energy_above_the_nearest_pair_eV": {"r2SCAN": 0.85}}, {"sites_apart_Å": 4.1, "energy_above_the_nearest_pair_eV": {"r2SCAN": 0.8}}, {"sites_apart_Å": 4.21, "energy_above_the_nearest_pair_eV": {"r2SCAN": 0.77}}, {"sites_apart_Å": 4.23, "energy_above_the_nearest_pair_eV": {"r2SCAN": 0.88}}, {"sites_apart_Å": 4.39, "energy_above_the_nearest_pair_eV": {"r2SCAN": 0.86}}]}}, "stable_charges_in_HSE06": [2, 1, 0], "charge_transition_levels": [{"transition": "(+2/+1)", "above_valence_band_eV": {"HSE06": 0.48, "PBE0": 0.87, "r2SCAN": -0.58, "r2SCAN_in_the_large_cell": -0.56}, "below_conduction_band_in_HSE06_eV": 6.09}, {"transition": "(+1/0)", "above_valence_band_eV": {"HSE06": 1.65, "PBE0": 2.05, "r2SCAN": 0.91, "r2SCAN_in_the_large_cell": 0.92}, "below_conduction_band_in_HSE06_eV": 4.92}], "parts_alone": {"N_O": {"stable_charges_in_HSE06": [3, 2, 1, 0, -1], "charge_transition_levels": [{"transition": "(+3/+2)", "above_valence_band_eV": {"HSE06": 0.41, "PBE0": 0.79, "r2SCAN": -0.63, "r2SCAN_in_the_large_cell": -0.67}, "below_conduction_band_in_HSE06_eV": 6.16}, {"transition": "(+2/+1)", "above_valence_band_eV": {"HSE06": 0.57, "PBE0": 0.96, "r2SCAN": -0.34, "r2SCAN_in_the_large_cell": -0.33}, "below_conduction_band_in_HSE06_eV": 6.0}, {"transition": "(+1/0)", "above_valence_band_eV": {"HSE06": 1.3, "PBE0": 1.69, "r2SCAN": 0.27, "r2SCAN_in_the_large_cell": 0.28}, "below_conduction_band_in_HSE06_eV": 5.27}, {"transition": "(0/-1)", "above_valence_band_eV": {"HSE06": 2.65, "PBE0": 3.05, "r2SCAN": 1.9, "r2SCAN_in_the_large_cell": 1.9}, "below_conduction_band_in_HSE06_eV": 3.92}]}, "Si_Al": {"stable_charges_in_HSE06": [1, -1], "charge_transition_levels": [{"transition": "(+1/-1)", "above_valence_band_eV": {"HSE06": 6.18, "PBE0": 6.58, "r2SCAN": 5.37, "r2SCAN_in_the_large_cell": 5.36}, "below_conduction_band_in_HSE06_eV": 0.38}], "levels_of_metastable_charges_between": [{"transition": "(+1/0)", "above_valence_band_eV": {"HSE06": 6.24, "PBE0": 6.64, "r2SCAN": 5.34, "r2SCAN_in_the_large_cell": 5.34}, "below_conduction_band_in_HSE06_eV": 0.33}, {"transition": "(0/-1)", "above_valence_band_eV": {"HSE06": 6.13, "PBE0": 6.52, "r2SCAN": 5.4, "r2SCAN_in_the_large_cell": 5.38}, "below_conduction_band_in_HSE06_eV": 0.44}]}}, "states": [{"method": "HSE06", "charge": 4, "stable_for_fermi_levels_eV": null, "net_spin_μB": 2, "structure": "One O lies between the sites, with 1 N at 1.23 Å, 1 Al at 1.96 Å and 3 O at 2.45 to 2.53 Å. One N lies 0.32 Å from a 3-fold site of O, with 1 O at 1.23 Å and 2 Al at 1.99 to 2.18 Å. One Si lies between the sites, with 4 O at 1.61 to 1.74 Å. A 4-fold site of Al is empty, 2.05 Å from the O, 3.10 Å from the N and 1.08 Å from the Si. A 4-fold site of O is empty, 1.64 Å from the O, 2.81 Å from the N and 2.85 Å from the Si. The two empty sites are 1.80 Å apart. Its largest moments, in μB, are 1.09 on N and 0.67 on O.", "energy_eV": {"HSE06": 84.997}, "of_which_Kumagai_Oba_correction_eV": 3.039}, {"method": "HSE06", "charge": 3, "stable_for_fermi_levels_eV": null, "net_spin_μB": 1, "structure": "One N lies between the sites, with 1 O at 1.39 Å, 1 Si at 1.81 Å and 1 Al at 1.94 Å. One Si lies 0.34 Å from a 4-fold site of Al, with 3 O at 1.59 to 1.62 Å and 1 N at 1.81 Å. A 4-fold site of O is empty, 1.13 Å from the N and 2.08 Å from the Si. Those two atoms are 1.81 Å apart. Its largest moments, in μB, are 0.70 on N and 0.14 on O.", "energy_eV": {"HSE06": 85.09}, "of_which_Kumagai_Oba_correction_eV": 1.754}, {"method": "HSE06", "charge": 2, "stable_for_fermi_levels_eV": [0.0, 0.48], "net_spin_μB": 0, "structure": "One N lies 0.53 Å from a 3-fold site of O, with 1 O at 1.54 Å, 1 Si at 1.80 Å and 2 Al at 1.95 to 2.06 Å. One Si lies on a 4-fold site of Al, with 3 O at 1.62 to 1.65 Å and 1 N at 1.80 Å. Those two atoms are 1.80 Å apart.", "energy_eV": {"HSE06": 84.487}, "of_which_Kumagai_Oba_correction_eV": 0.79, "nearest_atoms": ["N 0.42 0.71 0.35", "Si -0.42 -0.71 -0.35", "O 0.13 0.74 1.86", "O -0.72 -0.60 -1.94", "O 0.46 -2.07 -0.15", "O -1.70 -0.72 0.71", "Al -0.46 2.28 -0.40", "Al 2.48 0.77 0.20"], "next_state_found": {"method": "HSE06", "higher_by_eV": {"HSE06": 1.03}, "net_spin_μB": 2, "structure": "One N lies on a 3-fold site of O, with 1 Si at 1.73 Å and 2 Al at 1.87 to 1.96 Å. One Si lies on a 4-fold site of Al, with 3 O at 1.63 to 1.66 Å and 1 N at 1.73 Å. Those two atoms are 1.73 Å apart. Its largest moments, in μB, are 0.85 on N and 0.72 on O."}}, {"method": "HSE06", "charge": 1, "stable_for_fermi_levels_eV": [0.48, 1.65], "net_spin_μB": 1, "structure": "One N lies on a 3-fold site of O, with 1 Si at 1.72 Å and 2 Al at 1.86 to 1.97 Å. One Si lies on a 4-fold site of Al, with 3 O at 1.64 to 1.66 Å and 1 N at 1.72 Å. Those two atoms are 1.72 Å apart. Its largest moments, in μB, are 0.82 on N.", "energy_eV": {"HSE06": 84.971}, "of_which_Kumagai_Oba_correction_eV": 0.206, "nearest_atoms": ["N 0.46 0.71 0.15", "Si -0.46 -0.71 -0.15", "O -0.84 -0.68 -1.75", "O 0.42 -2.07 0.11", "O -1.67 -0.70 0.98", "Al -0.50 2.28 -0.15", "Al 2.40 0.78 0.48", "O -0.02 0.79 2.69"], "next_state_found": {"method": "HSE06", "higher_by_eV": {"HSE06": 0.24}, "net_spin_μB": 1, "structure": "One N lies on a 3-fold site of O, with 1 Si at 1.72 Å and 2 Al at 1.98 Å. One Si lies on a 4-fold site of Al, with 3 O at 1.64 to 1.65 Å and 1 N at 1.72 Å. Those two atoms are 1.72 Å apart. Its largest moments, in μB, are 0.85 on N."}}, {"method": "HSE06", "charge": 0, "stable_for_fermi_levels_eV": [1.65, 6.57], "net_spin_μB": 0, "structure": "One N lies on a 4-fold site of O, with 1 Si at 1.67 Å and 3 Al at 1.93 to 1.99 Å. One Si lies on a 4-fold site of Al, with 1 N at 1.67 Å and 3 O at 1.67 Å. Those two atoms are 1.67 Å apart.", "energy_eV": {"HSE06": 86.619}, "of_which_Kumagai_Oba_correction_eV": 0, "nearest_atoms": ["N -0.61 0.00 0.57", "Si 0.61 0.00 -0.57", "O 0.27 0.00 -2.21", "O 1.54 1.37 -0.37", "O 1.54 -1.37 -0.37", "Al -2.44 0.00 -0.01", "Al -0.79 1.42 1.95", "Al -0.79 -1.42 1.95", "O -1.12 0.00 3.14"]}, {"method": "HSE06", "charge": -1, "stable_for_fermi_levels_eV": null, "net_spin_μB": 1, "structure": "One N lies on a 4-fold site of O, with 1 Si at 1.71 Å and 3 Al at 1.92 to 1.97 Å. One Si lies on a 4-fold site of Al, with 1 N at 1.71 Å and 3 O at 1.71 to 1.79 Å. Those two atoms are 1.71 Å apart. Its largest moments, in μB, are 0.32 on Si, 0.22 on Al and 0.10 on O.", "energy_eV": {"HSE06": 93.698}, "of_which_Kumagai_Oba_correction_eV": 0.184}, {"method": "HSE06", "charge": -2, "stable_for_fermi_levels_eV": null, "net_spin_μB": 0, "structure": "One Si lies 0.32 Å from a 4-fold site of Al, with 1 N at 1.73 Å, 3 O at 1.78 to 1.88 Å and 1 Al at 2.42 Å. One N lies on a 4-fold site of O, with 1 Si at 1.73 Å and 3 Al at 1.91 to 1.96 Å. Those two atoms are 1.73 Å apart. Of the host's other atoms, these have drawn together: Al–Al from 3.19 to 2.59 Å. Of the host's other atoms, these have drawn apart: O–Al from 2.00 to 2.62 Å.", "energy_eV": {"HSE06": 100.546}, "of_which_Kumagai_Oba_correction_eV": 0.708}], "search": {"charges_tried": [-2, -1, 0, 1, 2, 3, 4], "r2SCAN_relaxations_in_the_small_cell": 403, "r2SCAN_relaxations_in_the_main_cell": 40, "HSE06_relaxations": 20}, "host_crystal": {"lattice": "relaxed in r²SCAN", "primitive_cell_Å": ["0.0000 2.9092 0.0000", "-1.3529 0.0000 5.4543", "5.9033 -1.4546 -0.0127"], "atoms_Å": ["Al 0.6674 0.0000 1.6106", "Al 3.8830 1.4546 3.8310", "Al 3.7904 0.0000 0.9883", "Al 0.7599 1.4546 4.4533", "O 1.0732 0.0000 3.3170", "O 3.4771 1.4546 2.1246", "O 1.9574 0.0000 0.3608", "O 2.5929 1.4546 5.0808", "O 4.8216 0.0000 4.1177", "O -0.2713 1.4546 1.3239"], "static_permittivity_in_r2SCAN_xx_yy_zz": [8.1, 8.5, 8.4], "supercells": {"small": {"atoms": 100, "nearest_image_Å": 10.2}, "main": {"atoms": 190, "nearest_image_Å": 12.9, "matrix": [[4, -1, 0], [1, -1, -2], [3, 2, 1]], "k_point": [0.188, 0.353, 0.25]}, "large": {"atoms": 380, "nearest_image_Å": 16.2}}}, "notes_on_the_results": {"notes_with_values_in_HSE06_unless_they_name_another_method": ["N_O(+4) has a state in which atoms of the host have joined or left their sites, which isn't counted, whether the host or a guest holds the further holes. It would lie under the less positive charges for a Fermi level below 0.47 eV.", "N_O(+5) has a state in which atoms of the host have joined or left their sites, which isn't counted, whether the host or a guest holds the further holes. It would lie under the less positive charges for a Fermi level below 0.30 eV."]}, "run_times": ["search of many r²SCAN relaxations, four at a time, in the small cell, 10 runs (100 atoms): 795 to 1,909 s each on 16 vCPUs (AMD EPYC).", "r²SCAN relaxation, in the main cell, 47 runs: 33 to 420 s each on 8 vCPUs (AMD EPYC, Intel Xeon).", "HSE06 band edges, in the primitive cell (10 atoms): 11 s on 32 vCPUs (AMD EPYC).", "r²SCAN band edges, in the primitive cell, 2 runs (10 atoms): 6 to 38 s each on 32 vCPUs (AMD EPYC).", "HSE06 relaxation, in the main cell, 21 runs: 5 to 16 s each on one H100.", "r²SCAN relaxation, in the large cell, 4 runs: 4 to 8 s each on one H100.", "PBE0 relaxation, in the main cell, 4 runs: 5 to 7 s each on one H100.", "PBE0 band edges, in the primitive cell (10 atoms): 12 s on 32 vCPUs (AMD EPYC)."]}